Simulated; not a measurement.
{"formula": "C16H10AgClN2O4", "space_group": "Pc", "property": "band gap under pressure", "method": {"name": "r²SCAN+rVV10, from cells of slightly less and more volume with the shape and atoms relaxed, at 0 K", "program": "dft", "known_error": "In our tests of r²SCAN on nine mostly stiff crystals without moments, the gap's dE/d ln V was on average 1.0 eV from the measured one and its dE/dP 7 meV per GPa, though a soft crystal's error per GPa can be many times that."}, "notes": ["Its molecules, chains or layers are only weakly bound to one another, so the modulus, and any slope per GPa, is rough.", "The remaining notes are on the crystal's structure and ground state.", "r²SCAN+rVV10 puts Cu's and Ag's filled d levels too high, so such a compound's gap is typically 0.6 to 1.1 eV too narrow, and can close."], "caution": "Some of these results are doubtful; see the notes after them.", "structure": {"cell": {"a": 10.566, "b": 5.348, "c": 13.404, "beta": 114.4}, "sites": [["Ag", "2a", -0.0028, 0.2005, -0.004], ["C", "2a", 0.083, 0.1431, 0.2394], ["C", "2a", 0.0957, 0.0141, 0.3331], ["C", "2a", 0.4632, 0.0365, 0.885], ["C", "2a", 0.4906, 0.1494, 0.4627], ["C", "2a", 0.5528, 0.4587, 0.1302], ["C", "2a", 0.5645, 0.2139, 0.8942], ["C", "2a", 0.5822, 0.2785, 0.2103], ["C", "2a", 0.6215, 0.1685, 0.5514], ["C", "2a", 0.6503, 0.3564, 0.6367], ["C", "2a", 0.6942, 0.1968, 0.9796], ["C", "2a", 0.7122, 0.2739, 0.2991], ["C", "2a", 0.7261, -0.0033, 0.557], ["C", "2a", 0.7795, 0.3557, 0.7293], ["C", "2a", 0.8098, 0.454, 0.3081], ["C", "2a", 0.8611, 0.0099, 0.648], ["C", "2a", 0.8813, 0.1663, 0.7383], ["O", "2a", 0.0567, 0.3464, 0.5822], ["O", "2a", 0.2142, 0.4564, 0.5055], ["O", "2a", 0.238, 0.0663, 0.5968], ["O", "2a", 0.2907, 0.4434, 0.6989], ["N", "2a", 0.9665, 0.1327, 0.1484], ["N", "2a", 0.9961, 0.139, 0.8325], ["H", "2a", 0.1669, 0.258, 0.2382], ["H", "2a", 0.1866, 0.034, 0.4095], ["H", "2a", 0.3624, 0.0485, 0.8167], ["H", "2a", 0.4091, 0.2802, 0.4554], ["H", "2a", 0.4526, 0.4534, 0.0614], ["H", "2a", 0.5044, 0.139, 0.2028], ["H", "2a", 0.5403, 0.3646, 0.8353], ["H", "2a", 0.737, 0.1279, 0.3603], ["H", "2a", 0.771, 0.3405, 0.9894], ["H", "2a", 0.9123, 0.443, 0.3749], ["Cl", "2a", 0.2015, 0.3289, 0.5966]], "relaxed_in": "r²SCAN+rVV10", "starting_structure": "a measured one from the Crystallography Open Database"}, "values": {"gap_slope_with_pressure_meV_per_GPa": -84.0, "gap_slope_with_log_volume_eV": 1.32, "least_direct_gap_slope_with_log_volume_eV": 0.96, "hydrostatic_bulk_modulus_GPa": 15.7}, "ground_state": {"method": "r²SCAN+rVV10", "program": "dft", "energy_above_hull_meV_per_atom": 489, "band_gap_eV": 2.08, "magnetic_order": "none"}, "notes_on_the_results": {"notes": ["With 2% less and more volume (steps of 0.02 in ln V), and the shape and atoms relaxed, the pressure changes by +0.34 and −0.29 GPa, which is a bulk modulus of 15.7 GPa. Each 1% of volume changes a by 0.28%, b by 0.56% and c by 0.16%, and the angles too.", "The r²SCAN+rVV10 gap changes by −29 meV when squeezed and by +24 meV when stretched, so dE/d ln V is 1.32 eV and dE/dP is −84.0 meV per GPa.", "The least direct gap changes by −20 meV when squeezed and by +19 meV when stretched, so its dE/d ln V is 0.96 eV and its dE/dP is −61.0 meV per GPa.", "A slope of under 1 eV in the volume is within the method's error, so even its sign is unsure.", "The remaining notes are on the crystal's structure and ground state.", "The crystal's relaxation moved far from the starting structure.", "Its volume ends 6% smaller than in the measured structure from which it began. The calculation leaves out thermal and zero-point expansion."]}, "run_times": {"this_property": ["r²SCAN+rVV10 relaxation in a fixed cell, 7 runs (68 atoms, 60 k-points): from 28 s (1 step) to 2.7 min (9 steps) on 16 vCPUs (AMD EPYC), summing to 11 min.", "r²SCAN+rVV10 single point with band energies, 3 runs (68 atoms, 18 k-points, bands at 27 k-points): 16 to 21 s each on 16 vCPUs (AMD EPYC), summing to 56 s.", "Together these used 3.2 vCPU-hours."]}}